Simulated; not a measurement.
{"material": "amorphous Al₄₂Hf₃₆Y₂₂ oxide", "nominal_atomic_percent": {"Al": 15.67, "Hf": 13.43, "O": 62.69, "Y": 8.21}, "how_its_cells_were_made": "The learned potential PET-MAD-S 1.6 cooled 6 melts of about 100 atoms (starting temperature 3900 to 4400 K) at 85 to 97 K/ps, with its pressure corrected to DFT's, to 45% of their starting temperature, and then to 300 K in a few ps. VASP, in r²SCAN+rVV10 without spin, then relaxed each glass's atoms and volume at 0 K. Springs kept the hot anions from pairing. So fast a quench leaves more disorder than a real glass has, and the composition may really crystallise or unmix.", "cell": "Number 4 of 6. One cell's values scatter about the glass's.", "atoms_in_the_cell": {"Al": 16, "Hf": 14, "O": 64, "Y": 8}, "structure": {"method": "A learned potential's quench, last relaxed in r²SCAN+rVV10 by our DFT code.", "cubic_cell_side_angstrom": 10.747, "positions_angstrom": {"Al": [[3.68, 8.14, 0.19], [2.2, 6.83, 2.35], [9.65, 3.62, 1.81], [8.46, 5.34, 5.36], [0.33, 6.63, 7.92], [4.59, 2.24, 0.06], [2.19, 0.21, 0.32], [1.04, 1.4, 2.57], [2.62, 1.71, 6.07], [0.85, 9.32, 9.38], [1.22, 4.24, 6.83], [3.47, 8.3, 7.62], [5.22, 6.78, 2.25], [0.79, 9.75, 6.62], [0.06, 1.14, 7.95], [8.25, 2.75, 5.88]], "Hf": [[1.06, 2.53, 10.13], [10.44, 7.96, 4.65], [9.16, 0.45, 0.22], [6.78, 4.72, 0.23], [5.73, 2.68, 7.94], [5.65, 7.8, 4.92], [9.19, 3.55, 8.61], [9.45, 0.12, 3.78], [4.02, 1.66, 3.02], [0.28, 5.7, 0.06], [5.78, 10.23, 9.1], [2.5, 9.45, 3.64], [8.21, 7.31, 2.33], [1.09, 4.18, 3.82]], "O": [[4.47, 9.75, 7.62], [9.95, 9.8, 5.51], [0.11, 4.66, 5.51], [2.38, 5.56, 3.52], [2.18, 2.66, 2.98], [0.1, 4.88, 2.18], [0.7, 2.99, 8.07], [1.79, 8.82, 7.83], [1.99, 6.6, 0.63], [10.22, 7.31, 6.57], [1.8, 5.66, 7.67], [8.18, 1.19, 4.89], [2.89, 1.9, 0.21], [10.14, 9.62, 10.53], [5.05, 1.39, 9.4], [0.57, 1.09, 0.91], [8.32, 0.61, 2.12], [0.24, 7.52, 9.46], [4.66, 6.56, 0.59], [0.68, 0.03, 3.56], [10.15, 3.68, 0.07], [7.33, 3.38, 9.29], [3.2, 0.75, 4.69], [8.26, 3.84, 4.41], [9.15, 8.93, 3.3], [5.68, 0.55, 3.62], [1.05, 7.94, 3.08], [2.75, 0.15, 2.09], [1.81, 4.33, 10.24], [6.79, 5.86, 1.91], [6.82, 9.25, 5.65], [6.61, 0.7, 7.54], [9.84, 1.66, 9.49], [10.11, 5.36, 8.86], [4.12, 1.92, 6.93], [6.44, 2.92, 6.08], [4.96, 3.93, 10.63], [6.88, 6.18, 5.84], [1.54, 8.85, 5.31], [10.35, 10.08, 7.99], [7.19, 8.73, 8.44], [4.96, 3.24, 3.72], [5.39, 1.64, 1.46], [4.93, 6.16, 3.88], [9.33, 6.52, 0.84], [2.36, 3.45, 5.69], [9.06, 6.5, 4.12], [7.37, 0.11, 10.3], [4.45, 7.21, 6.55], [6.28, 8.15, 2.93], [9.26, 1.88, 7.13], [4.93, 9.49, 0.08], [3.92, 7.52, 9.15], [3.53, 8.06, 2.22], [7.26, 6.12, 9.7], [4.96, 4.64, 7.86], [4.2, 9.13, 4.65], [1.22, 0.78, 6.58], [2.23, 9.26, 10.62], [8.58, 4.34, 6.87], [7.94, 3.5, 1.46], [7.81, 8.67, 0.95], [1.41, 0.58, 9.32], [10.3, 2.4, 2.98]], "Y": [[8.29, 10.21, 6.95], [6.33, 10.14, 1.69], [3.54, 5.41, 9.64], [4.7, 4.6, 5.39], [6.19, 6.65, 7.88], [8.71, 7.93, 9.93], [5.23, 0.15, 5.77], [7.02, 2.43, 3.23]]}}, "density": {"method": "The volume that VASP's r²SCAN+rVV10 gave after the learned potential's quench.", "known_error": "It was 4% from the measured density (root mean square) in 45 oxide glasses and dense films.", "g_per_cm3": 6.24}, "thermal_conductivity": {"method": "Calculated by the harmonic theory of Allen and Feldman, in r²SCAN+rVV10 without spin, by our plane-wave PAW DFT code. That relaxed the cell's atoms again at its volume, to 0.003 eV/Å, and found its force constants by perturbation theory, at 500 eV and Γ. They were interpolated to 4×4×4 wavevectors, with the long-ranged forces of the Born charges. A mode's diffusivity sums its couplings to the others by the heat flux, and we gave that sum's delta function a Gaussian's standard deviation of 1.2 meV, which is four spacings of the lower half of the modes. The modes have Bose–Einstein statistics, and the structure is frozen at every temperature. Anharmonicity, the long free paths of sound waves, any electrons' heat and a film's interfaces are left out.", "known_error": "It usually reads low, and it failed its check on films. For about 55 bulk oxide glasses at room temperature, it gave a median 0.8 of the measured value, and 0.65 to 1.1 for eight in ten. About a quarter of those were measured as diffusivities, which we multiplied by our own heat capacities. For 19 oxide and nitride films the median was 0.8 too, but that range was 0.5 to 1.6, and it predicted the changes between one laboratory's films no better than assuming none. In–Zn and In–Ga–Zn oxides read 0.45 to 0.75, and no oxide of Hf or Zr could be checked. Other temperatures are nearly unchecked, and the cold values can be much lower still, as Si₃N₄'s was at 100 K.", "at_300_k_w_per_m_k": 0.888, "along_x_y_and_z_at_300_k_w_per_m_k": [0.852, 0.929, 0.882], "by_temperature_w_per_m_k": {"100 K": 0.406, "150 K": 0.581, "200 K": 0.715, "250 K": 0.815, "300 K": 0.888, "400 K": 0.982, "500 K": 1.04, "600 K": 1.07}}, "dielectric_response": {"method": "Perturbation theory in r²SCAN+rVV10 by our DFT code, on a shifted 2×2×2 mesh, with the ions' part from the harmonic modes at Γ. One soft mode can dominate that part in a cell.", "known_error": "These weren't themselves checked against measurements. In 356 oxide cells both constants were a median 2% above those of a method in VASP, whose static constant erred by about 25% against measured oxides. That one was 1.6 to 1.8 times too high for five of nine films with much La or Zr, and only 0.4 to 0.6 of the four highest measured constants, those of Nb₂O₅, SrTa₂O₆, LaLuO₃ and a bismuth borate.", "electronic_dielectric_constant": 3.65, "static_dielectric_constant": 16.2, "mean_born_charges_e": {"Al": 2.93, "Hf": 4.68, "O": -2.22, "Y": 3.74}}, "run_times": ["r²SCAN+rVV10 relaxation, perturbation theory with a field and Allen–Feldman sums in our DFT code (102 atoms): 601 s on 16 vCPUs (AMD EPYC)."]}